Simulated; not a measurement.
{"formula": "Sc2CoAuC", "space_group": "P4/mmm", "property": "Mössbauer parameters", "of": {"nucleus": "197Au"}, "method": {"name": "r²SCAN", "program": "dft", "known_error": "Those of linear gold(I) were 11 to 38% too small, and those of square-planar gold(III) up to 1.9 mm/s off, most of all where the measured one is near zero. These runs use the DFT code's usual PAW data, as the ground state did."}, "notes": ["The hyperfine field rests on the calculated magnetic order, leaves out its orbital and dipolar parts, which can be as large, and isn't given as a value. It has hardly been tested at this nucleus, and may be several times off.", "Spin–orbit coupling is left out, which can move the gradients at and beside Au. In our tests it moved some heavy elements' by next to nothing, and Bi's in Bi₂Se₃ by over half.", "The gradients are those of the magnetic state, whose order, uneven filling of the orbitals or slight distortion can give a site a gradient or an asymmetry that the structure's symmetry forbids.", "The line was fitted to shifts from −1.47 to +2.45 mm/s, so one outside that range may be further off.", "The remaining notes are on the crystal's structure and ground state.", "r²SCAN can give a metal moments that are too large, or that the real one lacks, and can choose the wrong order."], "structure": {"cell": {"a": 4.606, "c": 3.609}, "sites": [["Sc", "2e", 0, 0.5, 0.5], ["Co", "1a", 0, 0, 0], ["Au", "1c", 0.5, 0.5, 0], ["C", "1b", 0, 0, 0.5]], "relaxed_in": "r²SCAN", "starting_structure": "a calculated one from the Open Quantum Materials Database"}, "values": {"sites": {"Au": {"isomer_shift_mm_per_s": null, "quadrupole_splitting_mm_per_s": -0.18, "Vzz_1e21_V_per_m2": -1.69, "asymmetry": 0, "Vzz_axis": "along c", "contact_hyperfine_field_T": null}}}, "ground_state": {"method": "r²SCAN", "program": "dft", "energy_above_hull_meV_per_atom": 0, "magnetic_order": "antiferromagnetic"}, "notes_on_the_results": {"notes": ["The parameters are for atoms at rest. Velocities are for the γ ray of 77.3 keV. The splitting has the sign of eQVzz, for the ground level's tabulated quadrupole moment Q of +547 mb (Stone, IAEA, INDC(NDS)-0833, 2021).", "At Au the isomer shift comes out as +5.72 mm/s.", "At Au, a coarser mesh of k-points changes the quadrupole splitting by 0.01 mm/s.", "At Au the calculation gives a contact hyperfine field of size 42.4 T.", "By Löwdin's projections in the DFT code, Au's d orbitals hold 9.62 electrons, and dxy + dx²−y² − (dxz + dyz)/2 − dz² is +0.04, with z along the axis of Vzz. These counts move charge from anions to cations, so they compare only between sites with like neighbours, and to about 0.03 electron. A positive imbalance makes Vzz more positive, but uneven p orbitals, which aren't counted, often outweigh it.", "The isomer shift is against a source in Pt, from the density at the nucleus by a straight line that is fitted to the measured shifts of 12 sites. It misses those by nearly a fifth of their range, so the shift isn't given as a value."]}, "run_times": {"this_property": ["r²SCAN single point with electric field gradients (10 atoms, 2,592 k-points, spin-polarised): 44 s on 16 vCPUs (Intel Xeon).", "r²SCAN single point with electric field gradients on a coarser k-mesh as a check (10 atoms, 1,210 k-points, spin-polarised): 1.9 min on 4 vCPUs (Intel Xeon).", "r²SCAN single point (10 atoms, 576 k-points, spin-polarised): 78 s on 4 vCPUs (AMD EPYC).", "Together these used 24 vCPU-minutes."]}}